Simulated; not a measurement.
{"formula": "Ta2MoTe6", "space_group": "C2/m", "property": "relaxed structure and formation energy", "method": {"name": "r²SCAN+rVV10", "program": "dft", "known_error": "On layered crystals in our tests, it missed measured formation enthalpies by 0.08 eV per atom and volumes by 1.9% on average. Its competing phases and elements may have used one too. Put on one zero, their energies agreed within 0.13 meV per atom in nine of ten, but about one magnetic run in fifty ended in another state."}, "notes": ["A learned potential took the relaxation's first steps, and DFT finished it. No distortion of lower symmetry was looked for, except any that an order of spins or orbitals brings, so the crystal may be unstable against one.", "The values with spin–orbit coupling rest on a further run, with no atom moved. All the others leave it out.", "The hull is built from a list of measured and predicted phases of these elements, in the same method. Most of those were relaxed by a learned potential and then loosely by DFT, which in a few left the potential's cell as it was.", "In our tests the cohesive energies of 22 transition metals missed by 0.4 eV per atom on average, and a compound carries its elements' errors in proportion.", "The states at the Fermi level are averaged over about 0.1 eV.", "A label such as Te1 counts that element's sites, in the structure's order.", "The formation energy is relative to bcc Ta, bcc Mo and trigonal Te."], "structure": {"cell": {"a": 17.672, "b": 3.644, "c": 8.149, "beta": 112.21}, "sites": [["Ta", "4i", 0.3566, 0, 0.7224], ["Mo", "2a", 0, 0, 0], ["Te", "4i", 0.1677, 0, 0.0539], ["Te", "4i", 0.1769, 0, 0.561], ["Te", "4i", 0.4895, 0, 0.2515]], "relaxed_in": "r²SCAN+rVV10", "before_relaxation": {"source": "a calculated one from the Alexandria database", "space_group": "C2/m", "cell": {"a": 18.164, "b": 3.656, "c": 8.378, "beta": 113.97}, "sites": [["Ta", "4i", 0.3569, 0, 0.7253], ["Mo", "2a", 0, 0, 0], ["Te", "4i", 0.1659, 0, 0.0546], ["Te", "4i", 0.179, 0, 0.5554], ["Te", "4i", 0.4917, 0, 0.2476]]}}, "values": {"formation_energy_eV_per_atom": -0.367, "energy_above_hull_meV_per_atom": 21, "cohesive_energy_eV_per_atom": 4.56, "band_gap_eV": 0.0, "states_at_fermi_level_per_eV_per_atom": 0.27, "unenhanced_sommerfeld_coefficient_mJ_per_K2_per_mol_of_atoms": 0.64, "density_g_per_cm3": 8.36, "volume_Å3_per_atom": 26.99, "magnetic_order": "none", "formation_energy_with_spin_orbit_eV_per_atom": -0.365, "band_gap_with_spin_orbit_eV": 0.0, "states_at_fermi_level_with_spin_orbit_per_eV_per_atom": 0.27, "dimensions_of_bonding": 2, "is_polar": false, "nearest_neighbours_Å": {"Ta–Te": 2.65, "Mo–Te": 2.8}, "neighbours": {"Ta": "6 Te at 2.65 to 2.94 Å, 2 Mo at 3.24 Å and 2 Ta at 3.64 Å [TaTe₆ octahedron, uneven bonds, angles 77 to 111°]", "Mo": "6 Te (4 at 2.80 and 2 at 2.83 Å) and 4 Ta at 3.24 Å [MoTe₆ octahedron, angles 76 to 104°]", "Te1": "2 Ta at 2.72 Å and 1 Mo at 2.83 Å", "Te2": "3 Ta (2 at 2.82 and 1 at 2.94 Å)", "Te3": "1 Ta at 2.65 Å and 2 Mo at 2.80 Å"}, "shortest_distances_of_other_pairs_Å": {"Mo–Mo": 3.64}, "lowest_mixture_of_other_formulas": [{"formula": "TaTe2", "space_group": "C2/m", "share_of_atoms": 0.667, "formation_energy_eV_per_atom": -0.428, "structure_is_from": "the Materials Project"}, {"formula": "MoTe2", "space_group": "P6_3/mmc", "share_of_atoms": 0.333, "formation_energy_eV_per_atom": -0.306, "structure_is_from": "the Materials Project"}], "energy_above_that_mixture_meV_per_atom": 21}, "notes_on_the_results": {"notes": ["Through its 6 Te, Ta shares edges with 4 Ta and 2 Mo. Through its 6 Te, Mo shares edges with 4 Ta and 2 Mo.", "The strongest bonds, judged by their lengths, form layers, and the shortest contact between those is Te–Te at 3.81 Å.", "Another structure of this formula, one built by analogy with a form of Ta₂MoS₆, in space group Cm, lies 5 meV per atom above the crystal, which counts as a tie, and its volume is about 2% smaller.", "The relaxed crystal is itself among the listed phases, one from Alexandria.", "No lower state came from starting with parallel or opposed spins.", "It has no gap, as the valence and conduction bands overlap, by at least 0.26 eV.", "With spin–orbit coupling it has no gap, as the valence and conduction bands overlap by at least 0.21 eV. Without it there is none, as they overlap by at least 0.26 eV. The two overlaps come from different k-points, so a change in them needn't all be the coupling's."]}, "run_times": {"relaxation_and_ground_state": ["The learned potential PET-MAD, first guess at the structure, which DFT may not use (9 atoms): 12 s on 4 vCPUs (AMD EPYC).", "r²SCAN+rVV10 single point, 3 runs (9 atoms): from 14 s (160 k-points, light settings) to 24 s (40 k-points, spin-polarised) on 4 vCPUs (AMD EPYC), summing to 54 s.", "r²SCAN+rVV10 single point, 7 runs (spin-polarised, light settings): from 6 s (9 atoms, 160 k-points) to 28 s (18 atoms, 80 k-points) on 16 vCPUs (AMD EPYC), summing to 1.9 min.", "r²SCAN+rVV10 relaxation, 2 runs (9 atoms): 20 s (405 k-points, 4 steps) and 32 s (192 k-points, 10 steps) on 16 vCPUs (AMD EPYC).", "r²SCAN+rVV10 single point with band energies, 2 runs (9 atoms, 192 k-points): 14 s (bands at 20 k-points) and 29 s (bands at 239 k-points) on 16 vCPUs (AMD EPYC).", "r²SCAN+rVV10 single point with density of states (9 atoms, 80 k-points, 640-point k-mesh for the density of states): 12 s on 16 vCPUs (AMD EPYC).", "r²SCAN+rVV10+SOC single point with density of states (9 atoms, 80 k-points, 640-point k-mesh for the density of states): 41 s on 16 vCPUs (AMD EPYC).", "r²SCAN+rVV10+SOC single point with band energies (9 atoms, 80 k-points, bands at 13 k-points): 17 s on 16 vCPUs (AMD EPYC).", "Together these used 78 vCPU-minutes."]}}